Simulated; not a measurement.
{"material": "amorphous SiO₂/largely crystalline HfO₂ with an oxide layer of 50% Ga and 50% In", "family": "dipole layers between amorphous silica and largely crystalline hafnia", "design": {"dopant": "Ga", "codopant": "In", "share": 50}, "added_cations_1e14_per_cm2": {"Ga": 3.63, "In": 3.63}, "method": "Learned potentials made this structure. NEP89 quenched the two films, and PET-MAD relaxed them, and then, with every mass set to 25 u, melted the middle of the stack at 5000 K, held it at 3200 K for 4.5 ps, cooled it to 1400 K in 9 ps and then to 100 K, and relaxed it. r²SCAN at 500 eV (PAW, Γ point, dipole correction) then relaxed it for up to 12 steps, towards 0.12 eV/Å. Atoms tagged 0 stayed where the potentials put them, and those tagged 2 moved as one body. The undoped stacks' and crystalline oxides' values were calculated beforehand in the DFT code, with the same PAW files. A threshold shift is the vacuum step of a blank, which is the same stack with a layer of HfO₂, less this stack's.", "check_against_measurements": "This method missed its check: for six elements, differences between mean shifts were 0.32 V off, where 0.25 was allowed and predicting no change gives 0.44. That supports a large change's direction, and not its size. The other quantities are unchecked. No measured shift was compared for Ga. No measured shift was compared for In.", "limits": "There is no silicon channel, gate metal or fixed charge, and the layer was put at the interface by hand. The potentials have no explicit long-range electrostatics. PET-MAD's energies favour large dipoles more than r²SCAN's do, so it probably exaggerates differences between layers. The slab's free faces can set its gap. The melt's height is fixed by an assumed volume for each oxide, which the added thickness mostly repeats.", "note": "This is one small glass. Its step scatters from glass to glass by 0.6 to 1.2 V, depending on the layer, so only the mean of many is a prediction. A state's shares are as the DFT code divides it among the atoms, and another division would give other shares.", "zero_of_the_shifts": "The blank only adds HfO₂ to HfO₂, which should shift nothing, yet its vacuum step lies 0.26 ± 0.05 V from that of the stack with no layer, for an unknown cause. So the zero of these shifts is unsure by about that much, and those from the blank were mostly more negative than the measured ones. This layer's mean shift is negative from the blank and positive from the stack with no layer, so the calculation doesn't show which way it moves a threshold.", "threshold_shift_of_all_cells_V": {"mean": -0.091, "standard_error": 0.069, "cells": 128, "mean_from_the_stack_with_no_layer": 0.173}, "r2SCAN": {"vacuum_step_hafnia_less_silica_eV": -1.858, "slab_gap_eV": 3.031, "highest_filled_state_shares": {"O": 0.96, "Si": 0.03, "Hf": 0.0, "Ga": 0.0, "In": 0.01}, "lowest_empty_state_shares": {"O": 0.53, "Si": 0.04, "Hf": 0.03, "Ga": 0.05, "In": 0.35}, "threshold_shift_V": 0.569, "largest_force_left_eV_per_angstrom": 0.173, "dopants": {"Ga": {"effective_coordination_number": 4.11, "oxygen_bond_angstrom": 1.87, "share_of_its_oxygens_on_Si": 0.38, "share_of_its_oxygens_on_Hf": 0.5}, "In": {"effective_coordination_number": 4.63, "oxygen_bond_angstrom": 2.152, "share_of_its_oxygens_on_Si": 0.47, "share_of_its_oxygens_on_Hf": 0.47}}, "Si_O_Si_bridges": 43, "oxygens_on_one_Si": 11, "O_O_bonds": 0}, "structure_from_the_learned_potentials": {"cell_angstrom": [10.5, 10.5, 29.0], "elements": "O O O Si O Si Si Si Si O O O Si O O Si O O Si O Si O O Si O Si O Si O Si O O O O O Si O O Si O Si O O O O O O Si O O O O O O O Si O Si Si Si Si O Si O O O O O Si O O O O Hf O Hf Hf O O O O O O O O O Hf Hf O O O Hf O Hf O O O O Hf O Hf O O O Hf O Hf Hf O O O O Hf Hf Hf O Hf Hf O Hf O O O Hf Hf Hf O O O Hf O Hf O O O O O O O O Hf O O O Ga O In O O In Ga O O O O Ga In O O O O Ga O In", "tags": "10100111100101111100001100001000111111010101001000010001111010110101010022122122122221112121112222212211211121221221111211112212122111212111122211111111111111111111", "positions_angstrom": [[2.811, 5.251, 10.269], [8.64, 5.703, 7.772], [2.195, 9.756, 9.39], [5.654, 4.928, 6.962], [6.681, 10.021, 9.072], [5.934, 0.995, 9.39], [3.206, 4.723, 11.756], [3.273, 4.691, 15.189], [1.53, 4.772, 9.43], [6.353, 4.644, 8.409], [8.553, 8.902, 7.654], [0.598, 2.426, 12.398], [1.719, 0.686, 8.753], [8.177, 9.432, 12.82], [1.656, 4.892, 12.458], [9.139, 10.352, 11.856], [4.456, 0.929, 10.151], [8.646, 1.377, 12.0], [2.967, 1.622, 6.184], [2.766, 3.223, 5.873], [8.082, 9.222, 9.151], [2.188, 3.916, 8.242], [7.842, 7.705, 9.656], [1.157, 1.055, 12.991], [8.873, 7.211, 5.625], [7.969, 4.474, 8.619], [9.904, 9.843, 5.613], [2.728, 4.519, 6.827], [3.499, 3.645, 13.936], [0.227, 0.651, 6.154], [0.451, 7.987, 6.994], [4.494, 1.259, 5.691], [9.65, 4.626, 12.756], [9.086, 9.91, 10.269], [8.222, 5.018, 10.143], [2.649, 8.212, 9.736], [1.865, 1.646, 10.073], [6.365, 6.523, 11.331], [8.563, 2.838, 6.231], [1.329, 1.292, 14.582], [8.208, 5.837, 6.201], [6.824, 2.051, 10.268], [2.876, 1.287, 7.778], [6.084, 0.768, 12.335], [8.455, 3.114, 7.845], [5.592, 3.574, 6.097], [3.64, 3.172, 11.41], [9.53, 8.482, 6.44], [0.432, 0.506, 7.77], [6.58, 5.996, 6.154], [1.726, 0.815, 5.492], [1.554, 7.745, 10.864], [4.114, 5.325, 7.088], [0.811, 6.047, 8.781], [7.326, 1.817, 5.816], [7.864, 6.522, 10.735], [5.168, 8.383, 12.758], [3.254, 1.66, 10.953], [4.934, 7.247, 11.662], [1.43, 6.865, 7.529], [7.104, 1.932, 11.908], [1.761, 5.754, 6.378], [0.342, 3.926, 11.993], [0.413, 4.057, 10.371], [8.563, 4.352, 5.545], [4.112, 5.938, 12.282], [5.712, 1.647, 7.929], [4.128, 7.91, 10.386], [5.797, 2.002, 6.358], [8.968, 6.966, 11.885], [2.737, 7.598, 8.159], [9.898, 2.016, 5.85], [8.281, 2.91, 21.695], [9.755, 9.909, 23.079], [6.525, 10.352, 17.581], [9.756, 2.91, 23.079], [1.917, 8.159, 21.976], [6.918, 8.087, 19.828], [0.55, 4.658, 23.447], [3.03, 6.409, 21.692], [9.521, 0.922, 19.274], [5.751, 6.411, 21.498], [8.609, 1.161, 23.508], [3.358, 4.66, 23.506], [8.279, 6.413, 21.696], [6.894, 2.953, 17.744], [5.781, 2.993, 19.424], [3.05, 8.206, 18.187], [0.55, 8.16, 23.45], [8.966, 3.778, 15.418], [5.75, 9.91, 21.498], [5.782, 9.696, 19.436], [4.558, 4.647, 19.738], [0.201, 6.57, 19.164], [0.504, 2.909, 21.491], [5.798, 1.159, 23.455], [3.032, 2.91, 21.691], [8.61, 8.162, 23.508], [4.504, 2.908, 23.082], [9.134, 0.759, 16.304], [7.168, 1.161, 21.983], [3.357, 1.16, 23.505], [4.591, 8.398, 16.634], [1.531, 9.854, 17.844], [7.169, 4.66, 21.982], [9.646, 5.999, 17.202], [5.591, 6.401, 19.331], [0.272, 9.826, 19.418], [0.501, 9.908, 21.493], [7.039, 4.704, 19.734], [0.502, 6.41, 21.493], [8.611, 4.662, 23.507], [5.812, 6.875, 15.742], [7.166, 8.161, 21.985], [1.92, 4.658, 21.976], [3.99, 10.172, 18.626], [3.147, 4.386, 18.331], [2.669, 1.08, 18.012], [9.615, 4.808, 19.46], [4.501, 9.909, 23.083], [1.702, 8.104, 19.844], [9.379, 2.962, 17.83], [1.624, 4.588, 19.691], [8.261, 4.677, 17.892], [1.918, 1.16, 21.976], [9.755, 6.41, 23.079], [9.663, 8.218, 19.205], [5.799, 4.659, 23.452], [3.875, 6.276, 18.047], [4.502, 6.408, 23.082], [5.754, 2.909, 21.498], [8.089, 1.232, 17.836], [6.613, 6.094, 17.467], [6.806, 8.467, 14.922], [3.357, 8.159, 23.504], [5.415, 0.291, 14.677], [0.55, 1.16, 23.447], [6.716, 1.14, 19.84], [1.427, 6.981, 17.507], [1.572, 1.218, 19.85], [0.224, 2.94, 19.353], [3.029, 9.91, 21.692], [8.278, 9.911, 21.695], [5.798, 8.159, 23.457], [8.134, 4.271, 13.869], [3.973, 2.471, 18.763], [10.379, 2.336, 15.834], [7.034, 3.272, 12.797], [4.23, 5.991, 15.035], [8.398, 7.571, 13.912], [6.257, 9.731, 13.387], [4.456, 8.059, 19.657], [3.749, 3.881, 16.503], [1.682, 5.048, 15.361], [1.425, 2.749, 17.647], [5.121, 10.15, 16.359], [0.549, 6.845, 12.349], [0.193, 10.346, 12.452], [3.622, 0.851, 16.279], [10.446, 7.187, 14.362], [7.306, 5.857, 14.494], [0.517, 6.31, 15.971], [2.76, 0.935, 12.425], [3.865, 1.682, 14.396]]}, "structure_after_r2SCAN": {"cell_angstrom": [10.5, 10.5, 29.0], "elements": "O O O Si O Si Si Si Si O O O Si O O Si O O Si O Si O O Si O Si O Si O Si O O O O O Si O O Si O Si O O O O O O Si O O O O O O O Si O Si Si Si Si O Si O O O O O Si O O O O Hf O Hf Hf O O O O O O O O O Hf Hf O O O Hf O Hf O O O O Hf O Hf O O O Hf O Hf Hf O O O O Hf Hf Hf O Hf Hf O Hf O O O Hf Hf Hf O O O Hf O Hf O O O O O O O O Hf O O O Ga O In O O In Ga O O O O Ga In O O O O Ga O In", "tags": "10100111100101111100001100001000111111010101001000010001111010110101010022122122122221112121112222212211211121221221111211112212122111212111122211111111111111111111", "positions_angstrom": [[2.728, 5.218, 10.365], [8.64, 5.703, 7.772], [2.248, 9.767, 9.352], [5.654, 4.928, 6.962], [6.681, 10.021, 9.072], [5.954, 0.984, 9.369], [3.226, 4.564, 11.83], [3.266, 4.433, 14.855], [1.521, 4.757, 9.436], [6.353, 4.644, 8.409], [8.553, 8.902, 7.654], [0.686, 2.368, 12.373], [1.719, 0.686, 8.753], [8.284, 9.342, 12.783], [1.56, 4.847, 12.446], [9.214, 10.31, 11.821], [4.468, 0.85, 10.059], [8.7, 1.334, 11.984], [2.967, 1.622, 6.184], [2.766, 3.223, 5.873], [8.082, 9.222, 9.151], [2.188, 3.916, 8.242], [7.848, 7.71, 9.678], [1.291, 0.981, 12.873], [8.873, 7.211, 5.625], [7.969, 4.474, 8.619], [9.904, 9.843, 5.613], [2.728, 4.519, 6.827], [3.476, 3.632, 13.436], [0.227, 0.651, 6.154], [0.451, 7.987, 6.994], [4.494, 1.259, 5.691], [9.526, 4.382, 12.679], [9.12, 9.9, 10.237], [8.224, 4.992, 10.139], [2.695, 8.23, 9.702], [1.842, 1.618, 10.074], [6.394, 6.497, 11.336], [8.563, 2.838, 6.231], [1.512, 1.195, 14.467], [8.208, 5.837, 6.201], [6.866, 2.078, 10.197], [2.876, 1.287, 7.778], [6.201, 0.51, 11.971], [8.455, 3.114, 7.845], [5.592, 3.574, 6.097], [3.728, 3.134, 11.136], [9.53, 8.482, 6.44], [0.432, 0.506, 7.77], [6.58, 5.996, 6.154], [1.726, 0.815, 5.492], [1.581, 7.838, 10.826], [4.114, 5.325, 7.088], [0.811, 6.047, 8.781], [7.326, 1.817, 5.816], [7.882, 6.495, 10.715], [5.146, 8.305, 12.739], [3.302, 1.623, 10.84], [4.926, 7.169, 11.619], [1.43, 6.865, 7.529], [7.135, 1.809, 11.803], [1.761, 5.754, 6.378], [0.302, 3.839, 11.937], [0.371, 4.004, 10.322], [8.563, 4.352, 5.545], [4.113, 5.876, 12.225], [5.712, 1.647, 7.929], [4.165, 7.878, 10.346], [5.797, 2.002, 6.358], [9.033, 6.865, 11.844], [2.737, 7.598, 8.159], [9.898, 2.016, 5.85], [8.442, 2.376, 21.329], [9.916, 9.375, 22.714], [6.675, 9.868, 17.245], [9.918, 2.376, 22.714], [2.079, 7.625, 21.611], [7.046, 7.559, 19.463], [0.712, 4.124, 23.082], [3.192, 5.875, 21.326], [9.657, 0.357, 18.827], [5.913, 5.877, 21.132], [8.771, 0.627, 23.142], [3.52, 4.126, 23.14], [8.44, 5.879, 21.33], [7.038, 2.447, 17.377], [5.929, 2.466, 19.054], [3.18, 7.72, 17.856], [0.711, 7.626, 23.085], [8.922, 3.566, 15.351], [5.912, 9.376, 21.133], [5.919, 9.181, 19.072], [4.675, 4.104, 19.322], [0.338, 6.08, 18.87], [0.665, 2.375, 21.126], [5.96, 0.625, 23.089], [3.194, 2.376, 21.326], [8.771, 7.628, 23.143], [4.666, 2.374, 22.716], [9.213, 0.47, 15.802], [7.329, 0.627, 21.618], [3.518, 0.626, 23.139], [4.694, 8.042, 16.378], [1.664, 9.318, 17.48], [7.33, 4.126, 21.616], [9.738, 5.637, 16.961], [5.719, 5.866, 18.987], [0.418, 9.316, 19.07], [0.663, 9.374, 21.127], [7.176, 4.168, 19.382], [0.663, 5.876, 21.127], [8.772, 4.128, 23.142], [5.855, 6.514, 15.532], [7.327, 7.627, 21.619], [2.081, 4.124, 21.611], [4.08, 9.712, 18.433], [3.28, 3.842, 17.894], [2.81, 0.531, 17.644], [9.792, 4.299, 19.121], [4.663, 9.375, 22.717], [1.856, 7.594, 19.513], [9.537, 2.477, 17.534], [1.837, 4.061, 19.322], [8.405, 4.205, 17.512], [2.08, 0.626, 21.61], [9.916, 5.876, 22.714], [9.802, 7.717, 18.927], [5.96, 4.125, 23.086], [4.029, 5.742, 17.617], [4.663, 5.874, 22.716], [5.915, 2.375, 21.132], [8.227, 0.74, 17.414], [6.737, 5.615, 17.144], [6.801, 8.249, 14.835], [3.518, 7.626, 23.138], [5.748, 0.316, 14.473], [0.711, 0.626, 23.082], [6.86, 0.623, 19.484], [1.56, 6.534, 17.223], [1.712, 0.701, 19.48], [0.405, 2.461, 19.015], [3.191, 9.376, 21.327], [8.44, 9.377, 21.33], [5.959, 7.626, 23.092], [8.08, 4.055, 13.778], [4.159, 1.982, 18.24], [10.458, 2.118, 15.567], [6.896, 3.023, 12.839], [4.183, 5.739, 14.87], [8.468, 7.448, 13.842], [6.35, 9.625, 13.15], [4.596, 7.521, 19.291], [3.86, 3.292, 15.887], [1.699, 4.611, 15.272], [1.612, 2.298, 17.317], [5.39, 9.699, 15.894], [0.63, 6.798, 12.199], [0.279, 10.298, 12.374], [3.725, 0.219, 15.907], [10.522, 6.99, 14.236], [7.324, 5.692, 14.289], [0.569, 5.997, 15.728], [2.88, 0.892, 12.324], [3.988, 1.602, 14.375]]}, "run_times": ["melt and quench of 2 cells with the learned potential PET-MAD, 64 runs (164 atoms): 2,065 to 4,685 s each on 4 vCPUs (AMD EPYC, Intel Xeon).", "r²SCAN relaxation, 128 runs (164 atoms): 97 to 764 s each on 16 vCPUs (AMD EPYC, Intel Xeon).", "HSE06 single point, 4 runs (164 atoms): 404 to 773 s each on 16 vCPUs (AMD EPYC, Intel Xeon)."]}